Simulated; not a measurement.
{"material": "P-62m TaN(11-20) on P6₃/mmc Mg(0001)", "family": "joints between two conductors", "design": {"substrate": "Mg", "film": "TaN", "fit": 1}, "method": "One abrupt interface between two stoichiometric slabs in vacuum, at 0 K, with the film strained to the substrate. Indices are on the axes of each space group's standard setting. Each crystal was relaxed beforehand in r²SCAN+rVV10 in VASP. The learned potential PET-MAD ranked its faces and endings, and with D3 chose the arrangement, and but for magnetic metals and some other magnets set the film's thinning and inner displacements and each slab's far face, which DFT holds as they are. r²SCAN+rVV10 in our DFT code (PAW, 480 eV, dipole correction) relaxed up to 6 Å on each side of the interface, and the same atoms of each slab alone, for up to three pairs of endings. The values are those of the pair with the highest work of separation less the cost of its two cuts, which is the potential's less what the bare slabs gain in DFT. That pair's bare film is then compared, by its shape, with a table, made once beforehand, of the substrates that this library's calculations relaxed for the same cut of its face. Here the most like of them lies clearly above the lowest in a cell that tiles this one, of those with no more paired anions. So the film is also started from that lowest slab, strained to fit, and relaxed and run in the same way as the search's. It ends 0.56 J/m² lower, so the work of separation, the film's bare levels and the contact potential are that film's.", "check_against_measurements": {"summary": "The works were compared with published values for 30 pairs. The 6 pairs of solid elements, whose values rest on estimated surface energies, were 0.27 J/m² off (root mean square), but the 24 of a metal on a carbide, nitride or boride, mostly measured as liquid drops and then raised by 28% (the median by which the solid metals' calculated surface energies exceed their liquids' measured surface tensions), were 1.3 J/m² too high on average, and their differences hardly beat predicting none (1.15 against 1.26 J/m²). The work functions of 41 faces, nearly all of elements, were 0.31 eV off, and 0.11 eV too low on average. Works between other compounds, and the distance, are unchecked. About a fifth of the library was added after this comparison: most of its magnets, ordered alloys and semimetals, every crystal of over 24 atoms, and those with Pr, Nd or a noble gas.", "properties": {"work of separation": {"bar": "missed, with an error in a change of 1.18 J/m², against a bar of 0.45 and 1.44 for predicting no change", "least_change_taken_as_resolved": "1.45 J/m²"}, "contact potential": {"bar": "missed, with an error in a change of 0.41 eV, against a bar of 0.30 and 0.82 for predicting no change", "least_change_taken_as_resolved": "0.45 eV"}}}, "warnings": ["Nothing tests how far the two crystals would react in time, or whether this interface could be grown. Other faces, endings or oxygen contents can give very different values."], "caution": "Some of these results are doubtful; see the notes after them.", "substrate": {"formula": "Mg", "space_group": "P6_3/mmc", "lattice_lengths_A": [3.142, 3.142, 5.236], "face": "(0001)", "cells_in_the_ending": 1, "outer_planes_before_relaxing": "Mg, Mg at 2.6 Å", "bare_work_function_eV": 3.83}, "film": {"formula": "TaN", "space_group": "P-62m", "lattice_lengths_A": [5.193, 5.193, 2.905], "face": "(11-20)", "cells_in_the_ending": 1, "outer_planes_before_relaxing": "N₂, N at 0.5 Å, Ta₃ at 1.0 Å, N₂ at 2.6 Å", "on_the_relaxed_bare_face": "each element's outermost atom lies at a depth of 0.0 Å for N and 0.6 Å for Ta", "note": "The lattice lengths are the unstrained crystal's, and the bare levels the strained film's.", "bare_work_function_eV": 5.03}, "fit": "4 cells of TaN(11-20) on 12 of Mg(0001), with [1-10-1] along [11-20], in 102.6 Å² and 180 atoms; the film is strained by +1.1% and −2.9% in the plane and +0.5% along its normal", "values": {"work_of_separation_J_per_m2": null, "shortest_distance_across_A": 2.08, "contact_potential_eV": 1.2}, "standard_errors": {}, "definitions": {"work_of_separation_J_per_m2": "The energy to part the interface into two relaxed slabs, with the film still strained.", "shortest_distance_across_A": "The shortest distance between an atom of the substrate and one of the film.", "contact_potential_eV": "The film's work function less the substrate's, on the bare faces that join."}, "search": ["Mg ends, before relaxing and in one cell of its face, in Mg, Mg at 2.6 Å", "TaN ends, before relaxing and in one cell of its face, in N₂, N at 0.5 Å, Ta₃ at 1.0 Å, N₂ at 2.6 Å"], "other_endings": [], "bonding": "shortest distance across 2.08 Å (N–Mg, the film's atom first); contacts within 1.17 times their covalent radii and 0.7 Å of both atoms' shortest: N–Mg 19.5 per nm² at 2.08–2.14 Å", "structure": {"cell_A": [[-9.425, 0.0, 0.0], [3.142, -10.883, 0.0], [0.0, 0.0, 38.4]], "symbols": "Mg Mg Mg Mg Mg Mg Mg Mg Mg Mg Mg Mg Mg Mg Mg Mg Mg Mg Mg Mg Mg Mg Mg Mg Mg Mg Mg Mg Mg Mg Mg Mg Mg Mg Mg Mg Mg Mg Mg Mg Mg Mg Mg Mg Mg Mg Mg Mg Mg Mg Mg Mg Mg Mg Mg Mg Mg Mg Mg Mg Ta Ta Ta N N N Ta Ta Ta N N N Ta Ta Ta N N N Ta Ta Ta N N N Ta Ta Ta N N N Ta Ta Ta N N N Ta Ta Ta N N N Ta Ta Ta N N N Ta Ta Ta N N N Ta Ta Ta N N N Ta Ta Ta N N N Ta Ta Ta N N N Ta Ta Ta N N N Ta Ta Ta N N N Ta Ta Ta N N N Ta Ta Ta N N N Ta Ta Ta N N N Ta Ta Ta N N N Ta Ta Ta N N N Ta Ta Ta N N N", "substrate_atoms": 60, "positions_from_the_learned_potential_A": [[-3.14, -7.26, 7.44], [-4.71, -6.35, 10.06], [-3.14, -7.26, 12.66], [-4.53, -6.34, 15.24], [-1.97, -7.28, 17.87], [-4.71, -4.53, 7.44], [-6.28, -3.63, 10.06], [-4.71, -4.53, 12.66], [-6.33, -3.67, 15.13], [-5.64, -5.4, 17.8], [-6.28, -1.81, 7.44], [-7.85, -0.91, 10.06], [-6.28, -1.81, 12.66], [-8.0, -0.94, 15.25], [-6.34, -2.63, 17.84], [0.0, -7.26, 7.44], [-1.57, -6.35, 10.06], [-0.0, -7.26, 12.66], [-1.42, -6.26, 15.21], [1.3, -7.71, 17.75], [-1.57, -4.53, 7.44], [-3.14, -3.63, 10.06], [-1.57, -4.53, 12.66], [-3.25, -3.54, 15.16], [-2.66, -4.54, 17.82], [-3.14, -1.81, 7.44], [-4.71, -0.91, 10.06], [-3.14, -1.81, 12.66], [-4.9, -0.89, 15.34], [-3.42, -1.78, 17.82], [-1.57, -9.98, 7.44], [-3.14, -9.07, 10.06], [-1.57, -9.98, 12.66], [-3.09, -9.03, 15.38], [-1.12, -9.96, 17.84], [-6.28, -7.26, 7.44], [1.57, -6.35, 10.06], [-6.28, -7.26, 12.66], [1.72, -6.3, 15.22], [-4.84, -8.12, 17.84], [-7.85, -4.53, 7.44], [0.0, -3.63, 10.06], [-7.85, -4.53, 12.66], [-0.06, -3.61, 15.15], [0.56, -4.97, 17.72], [0.0, -1.81, 7.44], [-1.57, -0.91, 10.06], [-0.0, -1.81, 12.66], [-1.72, -0.92, 15.27], [-0.19, -2.21, 17.73], [1.57, -9.98, 7.44], [0.0, -9.07, 10.06], [1.57, -9.98, 12.66], [0.04, -9.04, 15.27], [2.15, -10.39, 17.75], [-4.71, -9.98, 7.44], [-6.28, -9.07, 10.06], [-4.71, -9.98, 12.66], [-6.25, -9.02, 15.28], [-3.98, -10.8, 17.86], [-4.52, -3.59, 30.96], [-0.49, -6.76, 30.62], [-6.97, -5.85, 30.64], [0.6, -4.94, 30.67], [-2.22, -5.82, 29.75], [-6.05, -4.08, 29.76], [0.57, -4.95, 28.31], [-5.57, -5.4, 28.15], [-1.92, -7.22, 28.15], [-4.53, -3.59, 27.58], [-7.21, -4.43, 27.2], [-1.06, -5.47, 27.2], [-4.53, -3.59, 25.58], [-0.48, -6.76, 25.58], [-7.02, -5.86, 25.58], [0.57, -4.95, 25.01], [-2.07, -5.79, 24.56], [-6.21, -4.11, 24.56], [0.57, -4.95, 22.98], [-5.57, -5.4, 22.96], [-1.93, -7.23, 22.96], [-4.54, -3.59, 22.33], [-7.17, -4.41, 21.97], [-1.11, -5.49, 21.98], [-4.53, -3.59, 20.27], [-0.48, -6.77, 20.39], [-7.02, -5.85, 20.39], [0.57, -4.95, 19.78], [-2.01, -5.77, 19.35], [-6.28, -4.14, 19.33], [-3.73, -6.31, 30.96], [0.3, -9.48, 30.62], [-6.19, -8.57, 30.64], [1.38, -7.66, 30.67], [-1.43, -8.54, 29.75], [-5.26, -6.8, 29.76], [1.36, -7.67, 28.31], [-4.79, -8.12, 28.15], [-1.13, -9.94, 28.15], [-3.75, -6.31, 27.58], [-6.43, -7.15, 27.2], [-0.28, -8.19, 27.2], [-3.75, -6.31, 25.58], [0.31, -9.49, 25.58], [-6.23, -8.58, 25.58], [1.36, -7.67, 25.01], [-1.28, -8.51, 24.56], [-5.43, -6.83, 24.56], [1.36, -7.67, 22.99], [-4.78, -8.12, 22.96], [-1.14, -9.95, 22.96], [-3.75, -6.31, 22.33], [-6.39, -7.13, 21.98], [-0.33, -8.21, 21.98], [-3.76, -6.31, 20.27], [0.31, -9.49, 20.4], [-6.24, -8.57, 20.4], [1.35, -7.68, 19.8], [-1.22, -8.49, 19.36], [-5.51, -6.86, 19.34], [-2.95, -9.03, 30.96], [-2.06, -1.32, 30.62], [-8.54, -0.41, 30.64], [2.17, -10.38, 30.67], [-3.79, -0.38, 29.75], [-4.48, -9.52, 29.76], [2.14, -10.4, 28.31], [-4.0, -10.84, 28.15], [-3.49, -1.78, 28.15], [-2.96, -9.03, 27.58], [-5.64, -9.87, 27.2], [-2.63, -0.03, 27.2], [-2.96, -9.03, 25.58], [-2.05, -1.32, 25.58], [-8.59, -0.41, 25.58], [2.14, -10.39, 25.01], [-3.64, -0.35, 24.56], [-4.64, -9.55, 24.56], [2.14, -10.39, 22.99], [-4.0, -10.84, 22.96], [-3.5, -1.79, 22.96], [-2.97, -9.03, 22.33], [-5.6, -9.85, 21.98], [-2.68, -0.05, 21.98], [-2.97, -9.03, 20.28], [-2.05, -1.33, 20.39], [-8.59, -0.41, 20.39], [2.14, -10.4, 19.8], [-3.57, -0.33, 19.35], [-4.72, -9.58, 19.35], [-5.3, -0.87, 30.96], [-1.28, -4.04, 30.62], [-7.76, -3.13, 30.64], [-0.19, -2.22, 30.67], [-3.0, -3.1, 29.75], [-6.84, -1.36, 29.76], [-0.21, -2.23, 28.31], [-6.36, -2.68, 28.15], [-2.7, -4.5, 28.15], [-5.32, -0.87, 27.58], [-8.0, -1.71, 27.2], [-1.85, -2.75, 27.2], [-5.32, -0.87, 25.58], [-1.26, -4.04, 25.58], [-7.81, -3.14, 25.58], [-0.21, -2.23, 25.01], [-2.85, -3.07, 24.56], [-7.0, -1.39, 24.56], [-0.21, -2.23, 22.98], [-6.36, -2.68, 22.96], [-2.72, -4.51, 22.96], [-5.32, -0.87, 22.33], [-7.96, -1.69, 21.98], [-1.9, -2.77, 21.98], [-5.31, -0.87, 20.27], [-1.26, -4.05, 20.39], [-7.8, -3.13, 20.39], [-0.21, -2.23, 19.79], [-2.79, -3.05, 19.33], [-7.07, -1.42, 19.34]], "relaxed_positions_A": [[-3.14, -7.26, 7.44], [-4.71, -6.35, 10.06], [-3.14, -7.26, 12.66], [-4.52, -6.33, 15.2], [-2.0, -7.28, 17.83], [-4.71, -4.53, 7.44], [-6.28, -3.63, 10.06], [-4.71, -4.53, 12.66], [-6.31, -3.66, 15.11], [-5.64, -5.39, 17.77], [-6.28, -1.81, 7.44], [-7.85, -0.91, 10.06], [-6.28, -1.81, 12.66], [-7.97, -0.93, 15.21], [-6.31, -2.62, 17.81], [0.0, -7.26, 7.44], [-1.57, -6.35, 10.06], [0.0, -7.26, 12.66], [-1.43, -6.28, 15.17], [1.3, -7.71, 17.67], [-1.57, -4.53, 7.44], [-3.14, -3.63, 10.06], [-1.57, -4.53, 12.66], [-3.23, -3.56, 15.11], [-2.69, -4.54, 17.79], [-3.14, -1.81, 7.44], [-4.71, -0.91, 10.06], [-3.14, -1.81, 12.66], [-4.88, -0.89, 15.27], [-3.42, -1.78, 17.77], [-1.57, -9.98, 7.44], [-3.14, -9.07, 10.06], [-1.57, -9.98, 12.66], [-3.07, -9.03, 15.31], [-1.14, -9.96, 17.81], [-6.28, -7.26, 7.44], [1.57, -6.35, 10.06], [-6.28, -7.26, 12.66], [1.73, -6.29, 15.17], [-4.84, -8.12, 17.8], [-7.85, -4.53, 7.44], [0.0, -3.63, 10.06], [-7.85, -4.53, 12.66], [-0.06, -3.62, 15.1], [0.57, -4.97, 17.64], [0.0, -1.81, 7.44], [-1.57, -0.91, 10.06], [0.0, -1.81, 12.66], [-1.71, -0.94, 15.2], [-0.18, -2.19, 17.65], [1.57, -9.98, 7.44], [0.0, -9.07, 10.06], [1.57, -9.98, 12.66], [0.05, -9.06, 15.22], [2.15, -10.37, 17.67], [-4.71, -9.98, 7.44], [-6.28, -9.07, 10.06], [-4.71, -9.98, 12.66], [-6.22, -9.0, 15.22], [-3.96, -10.8, 17.82], [-4.52, -3.59, 30.93], [-0.49, -6.76, 30.59], [-6.97, -5.85, 30.62], [0.59, -4.94, 30.65], [-2.22, -5.82, 29.73], [-6.05, -4.08, 29.74], [0.57, -4.96, 28.29], [-5.57, -5.4, 28.12], [-1.92, -7.22, 28.12], [-4.53, -3.59, 27.56], [-7.21, -4.43, 27.18], [-1.06, -5.47, 27.18], [-4.54, -3.59, 25.56], [-0.48, -6.77, 25.55], [-7.02, -5.86, 25.55], [0.57, -4.95, 24.99], [-2.07, -5.79, 24.53], [-6.21, -4.11, 24.53], [0.57, -4.95, 22.95], [-5.57, -5.4, 22.94], [-1.93, -7.23, 22.94], [-4.54, -3.59, 22.33], [-7.16, -4.41, 21.95], [-1.13, -5.5, 21.95], [-4.53, -3.59, 20.26], [-0.48, -6.78, 20.38], [-7.02, -5.85, 20.37], [0.57, -4.95, 19.75], [-1.98, -5.76, 19.32], [-6.31, -4.14, 19.32], [-3.73, -6.31, 30.93], [0.29, -9.48, 30.59], [-6.19, -8.57, 30.62], [1.38, -7.66, 30.65], [-1.43, -8.54, 29.73], [-5.27, -6.8, 29.74], [1.36, -7.68, 28.29], [-4.79, -8.12, 28.12], [-1.14, -9.94, 28.12], [-3.75, -6.31, 27.56], [-6.43, -7.15, 27.18], [-0.28, -8.2, 27.18], [-3.75, -6.31, 25.56], [0.31, -9.49, 25.55], [-6.24, -8.58, 25.55], [1.36, -7.67, 24.99], [-1.28, -8.51, 24.53], [-5.43, -6.83, 24.53], [1.36, -7.67, 22.95], [-4.79, -8.12, 22.94], [-1.14, -9.95, 22.94], [-3.75, -6.31, 22.33], [-6.37, -7.13, 21.95], [-0.34, -8.22, 21.95], [-3.76, -6.31, 20.26], [0.31, -9.5, 20.38], [-6.24, -8.57, 20.37], [1.35, -7.67, 19.77], [-1.19, -8.48, 19.33], [-5.53, -6.86, 19.32], [-2.95, -9.03, 30.93], [-2.06, -1.32, 30.59], [-8.54, -0.41, 30.62], [2.17, -10.39, 30.65], [-3.79, -0.38, 29.73], [-4.48, -9.52, 29.74], [2.14, -10.4, 28.29], [-4.0, -10.84, 28.12], [-3.49, -1.78, 28.12], [-2.96, -9.03, 27.56], [-5.64, -9.87, 27.18], [-2.64, -0.03, 27.18], [-2.96, -9.03, 25.56], [-2.05, -1.32, 25.55], [-8.59, -0.42, 25.55], [2.14, -10.39, 24.99], [-3.64, -0.35, 24.53], [-4.64, -9.55, 24.53], [2.14, -10.39, 22.95], [-4.0, -10.84, 22.94], [-3.5, -1.79, 22.94], [-2.96, -9.03, 22.33], [-5.59, -9.85, 21.95], [-2.7, -0.06, 21.95], [-2.97, -9.03, 20.26], [-2.05, -1.33, 20.37], [-8.59, -0.41, 20.38], [2.14, -10.39, 19.77], [-3.54, -0.32, 19.33], [-4.74, -9.59, 19.33], [-5.31, -0.87, 30.93], [-1.28, -4.04, 30.59], [-7.76, -3.13, 30.62], [-0.19, -2.22, 30.65], [-3.0, -3.1, 29.73], [-6.84, -1.36, 29.74], [-0.21, -2.23, 28.29], [-6.36, -2.68, 28.12], [-2.71, -4.5, 28.12], [-5.32, -0.87, 27.56], [-8.0, -1.71, 27.18], [-1.85, -2.75, 27.18], [-5.32, -0.87, 25.56], [-1.26, -4.05, 25.55], [-7.81, -3.14, 25.55], [-0.21, -2.23, 24.99], [-2.86, -3.07, 24.53], [-7.0, -1.39, 24.53], [-0.21, -2.23, 22.95], [-6.36, -2.68, 22.94], [-2.71, -4.51, 22.94], [-5.32, -0.87, 22.33], [-7.94, -1.69, 21.95], [-1.91, -2.78, 21.95], [-5.31, -0.87, 20.26], [-1.27, -4.05, 20.37], [-7.8, -3.13, 20.37], [-0.21, -2.23, 19.76], [-2.76, -3.04, 19.32], [-7.09, -1.43, 19.33]], "largest_force_eV_per_A": 0.019}, "notes_on_the_results": {"warnings": ["The joined cell has rearranged, moving an atom of Mg in Mg by 1.7 Å, and another search could end elsewhere.", "Alone, the slab of TaN has rearranged, moving an atom of Ta by 1.4 Å. Its bare levels are that slab's, and the work is measured against it.", "The joined cell is the search's own, and wasn't started again from the lower bare film, so it may not be the lowest. A lower one would have a higher work, and could have another line-up and dipole.", "The comparison with measurements had each search's own bare slabs and joined cell, so it doesn't test a work that is found this way."], "why_null": "Values of work_of_separation_J_per_m2 that aren't known to be sound are left out."}, "run_times": ["structure search with the learned potential PET-MAD and D3 (180 atoms): 331 s on 16 vCPUs (AMD EPYC).", "r²SCAN+rVV10 relaxation of a slab in our DFT code, 3 runs (60 to 180 atoms): 23 to 347 s each on 16 vCPUs (AMD EPYC, Intel Xeon).", "r²SCAN+rVV10 single point of a slab in our DFT code, 3 runs (60 to 180 atoms): 42 to 586 s each on 16 vCPUs (AMD EPYC, Intel Xeon).", "r²SCAN+rVV10 relaxation of the film that starts from the table's slab in our DFT code (120 atoms): 189 s on 16 vCPUs (Intel Xeon).", "r²SCAN+rVV10 single point of the film that starts from the table's slab in our DFT code (120 atoms): 160 s on 16 vCPUs (Intel Xeon)."]}